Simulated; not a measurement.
{"formula": "FeCo14Ni", "space_group": "Amm2", "property": "magnetocrystalline anisotropy and orbital moments", "method": {"name": "r²SCAN with spin–orbit coupling, in the projected form, by second variation, summed by tetrahedra, without the spins' canting", "program": "dft", "known_error": "On 20 ferromagnetic metals in our tests, given their measured structures and orders, it had the measured easy direction for 16 and the anisotropy constant within a factor of two for 10, but another order can reverse its sign. r²SCAN has no unique form for spins that can tilt. On 60 random magnets with small cells, in the DFT code but with smearing, older PAW data and coarser k-meshes, the spin–orbit part in its multicollinear form, which we trust less, differed from the projected form's by a median of 21%, and had the other sign for 6."}, "notes": ["The anisotropy is for 0 K, and includes the dipolar energy. We haven't tested the orbital moments against measurements.", "An element's sites are numbered as they come in the structure.", "The remaining notes are on the crystal's structure and ground state.", "r²SCAN puts the magnetic metals Cr, Fe and Co too low in energy beside many of their compounds, so one that has been made can seem unstable, most of all where that element is among its competing phases.", "r²SCAN can give a metal moments that are too large, or that the real one lacks, and can choose the wrong order."], "caution": "Some of these results are doubtful; see the notes after them.", "values": {"anisotropy_constant_MJ_per_m3": 0.0036, "anisotropy_energy_meV_per_magnetic_atom": 0.0002, "hard_axis": "a", "direction_is_clear_of_the_k_point_error": false, "spin_magnetisation_T": 1.93, "orbital_moments_μB": {"spins along b": {"Fe": 0.061, "Co1": 0.086, "Co2": 0.074, "Co3": 0.077, "Co4": 0.077, "Co5": 0.078, "Co6": 0.081, "Co7": 0.078, "Ni": 0.043}, "spins along c": {"Fe": 0.055, "Co1": 0.083, "Co2": 0.077, "Co3": 0.077, "Co4": 0.08, "Co5": 0.08, "Co6": 0.081, "Co7": 0.076, "Ni": 0.043}}}, "structure": {"cell": {"a": 8.103, "b": 4.955, "c": 8.589}, "sites": [["Fe", "2a", 0, 0, 0], ["Co", "2b", 0.5, 0, 0.1672], ["Co", "2b", 0.5, 0, 0.6679], ["Co", "4c", 0.2434, 0, 0.3345], ["Co", "4c", 0.2568, 0, 0.8336], ["Co", "4d", 0, 0.2498, 0.2498], ["Co", "4e", 0.5, 0.2495, 0.9173], ["Co", "8f", 0.2521, 0.2452, 0.585], ["Ni", "2a", 0, 0, 0.5013]], "relaxed_in": "r²SCAN", "starting_structure": "a calculated one from the Alexandria database"}, "ground_state": {"method": "r²SCAN", "program": "dft", "energy_above_hull_meV_per_atom": 39, "magnetic_order": "ferromagnetic"}, "notes_on_the_results": {"notes": ["Spin–orbit coupling is added to the collinear state by second variation. In r²SCAN the spin moments within atomic spheres are Fe 2.99, Co1 1.93, Co2 1.90, Co3 1.94, Co4 1.90, Co5 1.91, Co6 1.93, Co7 1.91, Ni 0.77 μB. The magnetic atoms are taken to be those of Fe, Co1, Co2, Co3, Co4, Co5, Co6, Co7 and Ni.", "The easiest direction comes out as b. Spins along c cost 0.0002 meV per magnetic atom more, and along a, the hardest, 0.0132. The barrier between the first two is K = 0.0036 MJ/m³, to within about 0.0364 from the k-points and how they are summed. K is too near its error, so which direction is easier isn't settled.", "In meV per magnetic atom, the energy along c less that along b is made of +0.0022 from spin–orbit coupling in second variation with smearing, −0.0008 from removing the smearing and −0.0011 from the dipolar fields between the atoms (without a sample's shape). Half the change in each element's spin–orbit energy is Fe +0.0048, Co −0.0027, Ni −0.0001. That splits what two elements cause together equally between them, and would add up to the first part if second order were exact.", "Orbital moments are means over a site's atoms, projected on orthogonalised (Löwdin) atomic orbitals, in second variation, and positive where parallel to the atom's spin.", "The anisotropy field 2|K|/M would be 0.0047 T and the hardness 0.03, but no field, magnetic hardness or energy product is given as a value, since K's sign isn't settled.", "The elements' parts nearly cancel, so second variation may be far off a self-consistent result.", "The dipolar part is summed over the spin density of the run without spin–orbit coupling. It leaves out each atom's field on itself, taking an atom to be all the points that lie nearest to it.", "In its projected form, r²SCAN sees the spin density only along the direction that is being tested, so a tilt of the spins away from that direction has no exchange field. Symmetry lets the spins cant when they lie along some of these directions. The projected form leaves out the energy of that canting, which can exceed the whole anisotropy, and reverse its sign.", "The finest k-mesh has 2,048 points. The directions' energies are summed on it by tetrahedra, which have no smearing but converge more slowly with the k-mesh. The density, the spin and orbital moments and the elements' shares have a Gaussian smearing of 0.1 eV. The PAW data and the cutoff, of 561 eV, are the defaults of the DFT code."]}, "run_times": {"this_property": ["r²SCAN single point (16 atoms, 256 k-points, spin-polarised): 3.0 min on 8 vCPUs (Intel Xeon).", "NumPy and SciPy, dipolar sum over the spin density: 12 s on 8 vCPUs (Intel Xeon).", "r²SCAN single point with force-theorem magnetic anisotropy, continued from the converged state (16 atoms, 256 k-points, 2,048-point k-mesh for the non-self-consistent bands, spin-polarised): 25 min on 8 vCPUs (Intel Xeon).", "Together these used 3.7 vCPU-hours."]}}